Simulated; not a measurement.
{"material": "amorphous SiO₂/largely crystalline HfO₂ with an oxide layer of 75% P and 25% Pa", "family": "dipole layers between amorphous silica and largely crystalline hafnia", "design": {"dopant": "P", "codopant": "Pa", "share": 25}, "added_cations_1e14_per_cm2": {"P": 5.44, "Pa": 1.81}, "method": "Learned potentials made this structure. NEP89 quenched the two films, and PET-MAD relaxed them, and then, with every mass set to 25 u, melted the middle of the stack at 5000 K, held it at 3200 K for 4.5 ps, cooled it to 1400 K in 9 ps and then to 100 K, and relaxed it. r²SCAN at 500 eV (PAW, Γ point, dipole correction) then relaxed it for up to 12 steps, towards 0.12 eV/Å. Atoms tagged 0 stayed where the potentials put them, and those tagged 2 moved as one body. The undoped stacks' and crystalline oxides' values were calculated beforehand in the DFT code, with the same PAW files. A threshold shift is the vacuum step of a blank, which is the same stack with a layer of HfO₂, less this stack's. In trials with P alone, no chain of bonds joined the silica to the hafnia in 3 of 16 cells. The shift of such a cell is that of two separate faces with the oxide between them, and not of a bonded gate stack.", "check_against_measurements": "This method missed its check: for six elements, differences between mean shifts were 0.32 V off, where 0.25 was allowed and predicting no change gives 0.44. That supports a large change's direction, and not its size. The other quantities are unchecked. No measured shift was compared for P. No measured shift was compared for Pa.", "limits": "There is no silicon channel, gate metal or fixed charge, and the layer was put at the interface by hand. The potentials have no explicit long-range electrostatics. PET-MAD's energies favour large dipoles more than r²SCAN's do, so it probably exaggerates differences between layers. The slab's free faces can set its gap. The melt's height is fixed by an assumed volume for each oxide, which the added thickness mostly repeats.", "note": "This is one small glass. Its step scatters from glass to glass by 0.6 to 1.2 V, depending on the layer, so only the mean of many is a prediction. A state's shares are as the DFT code divides it among the atoms, and another division would give other shares.", "zero_of_the_shifts": "The blank only adds HfO₂ to HfO₂, which should shift nothing, yet its vacuum step lies 0.26 ± 0.05 V from that of the stack with no layer, for an unknown cause. So the zero of these shifts is unsure by about that much, and those from the blank were mostly more negative than the measured ones.", "threshold_shift_of_all_cells_V": {"mean": -0.594, "standard_error": 0.094, "cells": 126, "mean_from_the_stack_with_no_layer": -0.326}, "r2SCAN": {"vacuum_step_hafnia_less_silica_eV": 0.582, "slab_gap_eV": 0.627, "highest_filled_state_shares": {"Si": 0.0, "O": 0.95, "Hf": 0.05, "Pa": 0.0, "P": 0.0}, "lowest_empty_state_shares": {"Si": 0.0, "O": 0.09, "Hf": 0.0, "Pa": 0.91, "P": 0.0}, "threshold_shift_V": -1.433, "largest_force_left_eV_per_angstrom": 0.11, "dopants": {"P": {"effective_coordination_number": 3.9, "oxygen_bond_angstrom": 1.536, "share_of_its_oxygens_on_Si": 0.05, "share_of_its_oxygens_on_Hf": 0.67}, "Pa": {"effective_coordination_number": 4.34, "oxygen_bond_angstrom": 2.136, "share_of_its_oxygens_on_Si": 0.2, "share_of_its_oxygens_on_Hf": 0.5}}, "Si_O_Si_bridges": 46, "oxygens_on_one_Si": 4, "O_O_bonds": 0}, "structure_from_the_learned_potentials": {"cell_angstrom": [10.5, 10.5, 30.0], "elements": "Si O Si O O O O O O Si O O O O Si Si O Si O Si O O O O Si O Si Si O O Si O O Si Si Si O O O Si O Si O O O Si Si Si Si O O O O O O O O O O O Si Si O O Si O O Si O O O O O O O Hf Hf O O Hf O O O Hf O O Hf O Hf O O Hf O Hf O O Hf Hf O O Hf O O Hf O O O O Hf Hf Hf O O O O O Hf O Hf O O O O O O O O Hf Hf O O O Hf Hf Hf O O O O O O Hf Hf O O Pa O P O Pa O O O O O P O P O O O P O O O O P O O P O O", "tags": "0001010000110101000111100111100111110110010100100001100100011101111000111121211111212121212121111122121121212222111221222221121112212212122212221111111111111111111111111111", "positions_angstrom": [[9.522, 5.212, 6.324], [1.116, 10.161, 7.534], [8.882, 2.516, 6.317], [1.748, 10.095, 11.75], [2.77, 6.05, 5.491], [8.194, 2.808, 12.385], [8.828, 3.955, 5.54], [6.67, 3.954, 8.89], [2.35, 8.626, 5.609], [1.227, 9.735, 5.944], [0.173, 7.814, 12.332], [9.279, 5.272, 12.393], [7.623, 1.512, 6.05], [4.509, 8.16, 10.089], [9.323, 7.994, 6.263], [3.375, 4.416, 9.06], [2.025, 3.406, 5.229], [4.542, 7.228, 8.774], [2.175, 1.933, 7.279], [2.911, 0.463, 10.993], [8.428, 0.801, 10.684], [0.763, 1.795, 9.462], [2.373, 9.524, 14.885], [5.944, 7.46, 7.955], [6.15, 8.318, 6.575], [4.376, 10.426, 11.392], [10.41, 6.27, 11.794], [10.217, 7.861, 9.367], [2.838, 0.303, 9.374], [8.635, 5.38, 7.691], [1.447, 2.0, 5.822], [6.549, 9.69, 9.984], [6.198, 2.153, 10.809], [6.404, 9.679, 13.575], [9.239, 3.805, 11.665], [1.386, 2.809, 10.609], [1.71, 0.561, 5.101], [4.267, 3.111, 9.362], [6.068, 8.664, 12.33], [3.375, 7.465, 6.059], [9.518, 6.581, 5.481], [7.405, 1.556, 11.708], [7.717, 8.217, 6.156], [4.241, 5.747, 9.396], [3.365, 7.484, 7.685], [2.111, 4.739, 6.205], [1.476, 8.522, 11.557], [8.258, 4.146, 8.666], [6.875, 0.624, 7.216], [3.033, 4.495, 7.5], [9.944, 7.774, 7.769], [6.877, 0.58, 12.882], [0.216, 3.15, 11.658], [5.924, 9.937, 6.668], [8.842, 2.826, 7.915], [9.113, 8.901, 9.933], [4.935, 7.755, 5.604], [0.576, 4.932, 6.703], [10.242, 9.147, 5.575], [1.191, 8.329, 9.946], [8.076, 10.09, 9.654], [5.798, 2.667, 9.326], [5.98, 1.523, 8.208], [10.076, 6.451, 10.198], [5.365, 9.207, 10.96], [8.864, 4.104, 10.137], [5.928, 5.635, 15.452], [1.67, 0.915, 8.432], [10.326, 1.927, 5.945], [8.086, 10.448, 8.061], [2.021, 4.154, 9.932], [2.716, 7.757, 12.312], [3.605, 4.533, 15.376], [1.809, 4.775, 17.284], [1.424, 4.744, 24.894], [9.526, 5.761, 19.87], [8.429, 6.189, 23.364], [9.524, 9.597, 18.211], [4.907, 8.906, 20.576], [6.394, 7.615, 20.768], [9.911, 2.347, 19.386], [1.582, 1.056, 21.115], [6.672, 2.354, 22.888], [1.228, 2.794, 20.176], [1.417, 2.301, 24.831], [0.054, 6.31, 17.827], [3.173, 3.597, 24.47], [0.462, 4.616, 20.498], [6.674, 3.604, 24.475], [5.928, 3.727, 20.325], [4.927, 9.995, 24.891], [3.519, 10.269, 20.507], [10.171, 7.596, 22.873], [6.772, 5.555, 17.434], [8.391, 0.918, 21.173], [6.104, 6.51, 19.034], [6.605, 2.003, 20.75], [5.695, 0.416, 17.615], [6.677, 10.324, 23.077], [8.43, 10.001, 24.889], [3.244, 3.443, 17.41], [3.177, 5.068, 23.079], [4.222, 0.596, 18.856], [8.364, 8.823, 16.507], [10.174, 10.323, 23.067], [5.049, 6.214, 21.345], [3.172, 2.346, 22.883], [2.008, 2.245, 15.909], [4.927, 0.938, 23.369], [10.177, 8.85, 24.457], [1.425, 0.935, 23.356], [10.166, 2.35, 22.877], [4.976, 1.064, 21.28], [1.874, 8.11, 16.872], [8.182, 6.23, 21.174], [8.425, 2.308, 24.84], [4.927, 6.186, 23.367], [6.798, 1.221, 15.706], [3.178, 8.849, 24.461], [6.687, 7.602, 22.882], [3.18, 7.595, 22.878], [3.179, 10.32, 23.07], [4.921, 4.747, 24.899], [10.443, 7.567, 20.027], [4.877, 2.262, 16.633], [1.426, 7.553, 24.826], [4.833, 4.656, 17.792], [4.524, 5.099, 19.796], [8.766, 2.779, 17.894], [8.437, 7.558, 24.839], [6.676, 5.074, 23.085], [4.31, 9.662, 16.534], [8.425, 0.942, 23.362], [1.426, 6.181, 23.36], [1.612, 7.558, 18.877], [4.92, 2.304, 24.844], [6.882, 9.412, 17.603], [4.932, 7.554, 24.837], [8.426, 4.752, 24.895], [10.176, 5.068, 23.075], [5.687, 3.32, 14.499], [6.682, 8.851, 24.467], [10.172, 3.598, 24.466], [1.428, 9.995, 24.881], [1.909, 9.315, 19.696], [9.689, 9.824, 20.216], [4.545, 5.327, 13.313], [0.47, 5.285, 16.724], [2.575, 1.998, 11.382], [2.509, 6.292, 13.827], [2.972, 6.41, 19.479], [10.413, 9.083, 15.542], [3.962, 7.668, 14.939], [3.074, 3.574, 19.486], [1.471, 0.003, 16.969], [6.165, 2.578, 15.815], [8.26, 4.647, 18.605], [1.099, 1.54, 16.881], [0.807, 5.926, 15.353], [7.994, 8.863, 20.427], [8.001, 6.969, 16.794], [1.303, 9.244, 16.061], [9.951, 4.174, 16.638], [7.376, 9.14, 14.717], [7.126, 3.532, 16.537], [1.301, 5.537, 12.33], [4.961, 4.785, 14.678], [4.814, 9.933, 14.145], [7.13, 1.645, 18.635], [3.955, 9.171, 15.171], [1.669, 2.043, 18.229], [10.095, 1.591, 16.727]]}, "structure_after_r2SCAN": {"cell_angstrom": [10.5, 10.5, 30.0], "elements": "Si O Si O O O O O O Si O O O O Si Si O Si O Si O O O O Si O Si Si O O Si O O Si Si Si O O O Si O Si O O O Si Si Si Si O O O O O O O O O O O Si Si O O Si O O Si O O O O O O O Hf Hf O O Hf O O O Hf O O Hf O Hf O O Hf O Hf O O Hf Hf O O Hf O O Hf O O O O Hf Hf Hf O O O O O Hf O Hf O O O O O O O O Hf Hf O O O Hf Hf Hf O O O O O O Hf Hf O O Pa O P O Pa O O O O O P O P O O O P O O O O P O O P O O", "tags": "0001010000110101000111100111100111110110010100100001100100011101111000111121211111212121212121111122121121212222111221222221121112212212122212221111111111111111111111111111", "positions_angstrom": [[9.522, 5.212, 6.324], [1.116, 10.161, 7.534], [8.882, 2.516, 6.317], [1.674, 10.22, 11.686], [2.77, 6.05, 5.491], [8.204, 2.876, 12.35], [8.828, 3.955, 5.54], [6.67, 3.954, 8.89], [2.35, 8.626, 5.609], [1.227, 9.735, 5.944], [0.142, 7.913, 12.288], [9.291, 5.34, 12.377], [7.623, 1.512, 6.05], [4.517, 8.172, 10.077], [9.323, 7.994, 6.263], [3.372, 4.427, 9.056], [2.025, 3.406, 5.229], [4.542, 7.228, 8.774], [2.175, 1.933, 7.279], [2.91, 0.525, 10.975], [8.43, 0.87, 10.626], [0.77, 1.806, 9.461], [2.36, 9.921, 14.688], [5.944, 7.46, 7.955], [6.15, 8.318, 6.575], [4.353, 10.448, 11.368], [10.411, 6.35, 11.782], [10.195, 7.901, 9.359], [2.859, 0.337, 9.356], [8.635, 5.38, 7.691], [1.447, 2.0, 5.822], [6.534, 9.73, 9.976], [6.183, 2.198, 10.793], [6.385, 9.798, 13.524], [9.257, 3.872, 11.655], [1.386, 2.842, 10.595], [1.71, 0.561, 5.101], [4.254, 3.115, 9.332], [6.067, 8.721, 12.322], [3.375, 7.465, 6.059], [9.518, 6.581, 5.481], [7.419, 1.632, 11.662], [7.717, 8.217, 6.156], [4.241, 5.752, 9.396], [3.365, 7.484, 7.685], [2.111, 4.739, 6.205], [1.413, 8.65, 11.501], [8.258, 4.146, 8.666], [6.875, 0.624, 7.216], [3.033, 4.495, 7.5], [9.944, 7.774, 7.769], [6.88, 0.658, 12.801], [0.228, 3.202, 11.647], [5.924, 9.937, 6.668], [8.842, 2.826, 7.915], [9.084, 8.922, 9.938], [4.935, 7.755, 5.604], [0.576, 4.932, 6.703], [10.242, 9.147, 5.575], [1.161, 8.417, 9.898], [8.061, 10.122, 9.656], [5.784, 2.679, 9.31], [5.98, 1.523, 8.208], [10.092, 6.495, 10.184], [5.353, 9.234, 10.951], [8.889, 4.15, 10.121], [6.025, 6.05, 15.19], [1.67, 0.915, 8.432], [10.326, 1.927, 5.945], [8.086, 10.448, 8.061], [2.006, 4.186, 9.91], [2.688, 7.942, 12.238], [3.686, 4.982, 15.122], [1.837, 5.308, 16.994], [1.346, 5.404, 24.622], [9.454, 6.302, 19.62], [8.351, 6.849, 23.092], [9.556, 10.098, 18.078], [4.905, 9.518, 20.234], [6.376, 8.197, 20.488], [9.87, 2.773, 19.145], [1.469, 1.607, 20.865], [6.594, 3.014, 22.616], [1.169, 3.336, 19.926], [1.34, 2.961, 24.559], [0.042, 6.808, 17.612], [3.095, 4.257, 24.198], [0.363, 5.127, 20.222], [6.596, 4.264, 24.202], [5.885, 4.305, 20.048], [4.849, 10.655, 24.618], [3.469, 10.823, 20.3], [10.093, 8.256, 22.601], [6.754, 5.995, 17.248], [8.344, 1.501, 20.926], [6.061, 7.03, 18.776], [6.546, 2.589, 20.514], [5.615, 0.868, 17.458], [6.599, 10.984, 22.805], [8.352, 10.661, 24.616], [3.234, 3.928, 17.217], [3.099, 5.728, 22.806], [4.071, 1.155, 18.592], [8.378, 9.281, 16.483], [10.096, 10.983, 22.794], [4.989, 6.846, 21.063], [3.094, 3.006, 22.61], [1.944, 2.838, 15.625], [4.849, 1.598, 23.096], [10.099, 9.51, 24.184], [1.347, 1.595, 23.083], [10.088, 3.01, 22.604], [4.9, 1.672, 20.999], [1.764, 8.671, 16.717], [8.098, 6.808, 20.891], [8.347, 2.968, 24.568], [4.849, 6.846, 23.095], [6.723, 1.595, 15.503], [3.1, 9.509, 24.188], [6.609, 8.262, 22.61], [3.103, 8.255, 22.606], [3.101, 10.98, 22.798], [4.843, 5.407, 24.626], [10.393, 8.076, 19.832], [4.834, 2.72, 16.413], [1.349, 8.213, 24.554], [4.796, 5.16, 17.553], [4.473, 5.676, 19.565], [8.721, 3.224, 17.682], [8.359, 8.218, 24.566], [6.598, 5.734, 22.812], [4.268, 10.013, 16.406], [8.347, 1.602, 23.09], [1.348, 6.841, 23.088], [1.539, 8.116, 18.704], [4.842, 2.964, 24.572], [6.855, 9.898, 17.499], [4.854, 8.214, 24.564], [8.348, 5.412, 24.623], [10.098, 5.728, 22.802], [5.699, 3.71, 14.267], [6.604, 9.511, 24.194], [10.094, 4.258, 24.194], [1.35, 10.655, 24.609], [1.833, 9.86, 19.548], [9.708, 10.417, 20.125], [4.614, 5.736, 13.072], [0.455, 5.78, 16.526], [2.598, 2.064, 11.362], [2.526, 6.514, 13.76], [2.894, 6.939, 19.238], [10.356, 9.641, 15.326], [3.814, 7.955, 14.909], [3.024, 4.111, 19.253], [1.48, 0.587, 16.659], [6.142, 2.971, 15.613], [8.216, 5.077, 18.398], [1.046, 2.111, 16.59], [0.757, 6.43, 15.126], [8.017, 9.453, 20.274], [8.033, 7.426, 16.781], [1.242, 9.781, 15.852], [9.943, 4.672, 16.44], [7.35, 9.357, 14.69], [7.109, 3.937, 16.297], [1.324, 5.668, 12.289], [5.068, 5.198, 14.42], [4.799, 10.121, 14.019], [7.037, 2.144, 18.41], [3.885, 9.476, 15.071], [1.588, 2.608, 17.954], [10.042, 2.104, 16.436]]}, "run_times": ["melt and quench of 2 cells with the learned potential PET-MAD, 64 runs (172 atoms): 2,131 to 17,304 s each on 4 vCPUs (AMD EPYC, Intel Xeon).", "r²SCAN relaxation, 128 runs (172 atoms): 285 to 2,963 s each on 16 vCPUs (AMD EPYC, Intel Xeon).", "HSE06 single point, 4 runs (172 atoms): 396 to 627 s each on 16 vCPUs (AMD EPYC)."]}